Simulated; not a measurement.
{"material": "amorphous Si₆₈Al₁₉Zr₁₃ oxide", "nominal_atomic_percent": {"Al": 6.54, "O": 65.58, "Si": 23.41, "Zr": 4.48}, "how_its_cells_were_made": "The learned potential PET-MAD-S 1.6 cooled 6 melts of about 99 atoms (starting temperature 3600 to 4500 K) at 79 to 98 K/ps, with its pressure corrected to DFT's, to 45% of their starting temperature, and then to 300 K in a few ps. VASP, in r²SCAN+rVV10 without spin, then relaxed each glass's atoms and volume at 0 K. Springs kept the hot anions from pairing. So fast a quench leaves more disorder than a real glass has, and the composition may really crystallise or unmix.", "cells": 6, "density": {"method": "The volume that VASP's r²SCAN+rVV10 gave after the learned potential's quench.", "known_error": "It was 4% from the measured density (root mean square) in 45 oxide glasses and dense films.", "caution": "Some of these results are doubtful; see the notes after them.", "g_per_cm3": 2.69, "notes_on_the_results": {"caution": ["In cells 1 and 3, 6.5 to 7% of the volume lies over 2.2 Å from any atom, where another cell of this glass has 0%. Such holes can put the density, the conductivity and the dielectric constants far under a dense film's."]}}, "thermal_conductivity": {"method": "Calculated by the harmonic theory of Allen and Feldman, in r²SCAN+rVV10 without spin, by our plane-wave PAW DFT code. That relaxed each cell's atoms again at its volume, to 0.003 eV/Å, and found its force constants by perturbation theory, at 500 eV and Γ. They were interpolated to 4×4×4 wavevectors, with the long-ranged forces of the Born charges. A mode's diffusivity sums its couplings to the others by the heat flux, and we gave that sum's delta function a Gaussian's standard deviation of 1.4 to 1.5 meV, which is four spacings of the lower half of the modes. The modes have Bose–Einstein statistics, and the structure is frozen at every temperature. Anharmonicity, the long free paths of sound waves, any electrons' heat and a film's interfaces are left out.", "known_error": "It usually reads low, and it failed its check on films. For about 55 bulk oxide glasses at room temperature, it gave a median 0.8 of the measured value, and 0.65 to 1.1 for eight in ten. About a quarter of those were measured as diffusivities, which we multiplied by our own heat capacities. For 19 oxide and nitride films the median was 0.8 too, but that range was 0.5 to 1.6, and it predicted the changes between one laboratory's films no better than assuming none. In–Zn and In–Ga–Zn oxides read 0.45 to 0.75, and no oxide of Hf or Zr could be checked. Other temperatures are nearly unchecked, and the cold values can be much lower still, as Si₃N₄'s was at 100 K.", "numerical_tests": "In tests on three to fourteen oxide cells each, other k-points, a higher cutoff or HSE06 moved the value at 300 K by under 2%. Twice the atoms moved Al₂O₃'s by 2%, and SiO₂'s by −1 ± 8%. VASP's force constants, with our own sum, agreed within 3% in two cells.", "cautions": ["Some of these results are doubtful; see the notes after them."], "at_300_k_w_per_m_k": 0.827, "its_standard_error_over_the_cells": 0.03, "by_cell_at_300_k_w_per_m_k": {"1": 0.747, "2": 0.794, "3": 0.752, "4": 0.818, "5": 0.936, "6": 0.917}, "thermal_diffusivity_at_300_k_mm2_per_s": 0.456, "by_temperature_w_per_m_k": {"100 K": 0.423, "150 K": 0.58, "200 K": 0.689, "250 K": 0.768, "300 K": 0.827, "400 K": 0.91, "500 K": 0.962, "600 K": 0.997}, "notes_on_the_results": {"cautions": ["In cell 5, some interpolated modes away from Γ are imaginary, and are left out."]}}, "minimum_thermal_conductivity": {"method": "Cahill and Pohl's formula, for comparison, with the speeds of sound from Voigt's averages of VASP's r²SCAN+rVV10 elastic constants. For those a learned potential proposed how the ions follow a strain.", "known_error": "For about 75 oxides and nitrides, the value at 300 K was a median 1.0 times the measured one, and 0.7 to 1.6 for eight in ten. Such cells' Young's moduli average about a fifth under the measured ones, so the speeds are probably a tenth low.", "longitudinal_and_transverse_speeds_km_per_s": [5.48, 3.26], "at_300_k_w_per_m_k": 1.0, "at_high_temperature_w_per_m_k": 1.1}, "thermodynamics": {"method": "Our harmonic sums over the same r²SCAN+rVV10 modes of our DFT code, at constant volume.", "known_error": "They weren't checked against measurements. They leave out anharmonicity, expansion, the glass transition and the configurational entropy.", "heat_capacity_j_per_g_k": {"100 K": 0.246, "150 K": 0.385, "200 K": 0.5, "250 K": 0.596, "300 K": 0.675, "400 K": 0.793, "500 K": 0.872, "600 K": 0.925}, "vibrational_entropy_at_300_k_j_per_k_and_mole_of_atoms": 15.0, "zero_point_energy_mev_per_atom": 97.2}, "vibrations": {"method": "Our sums over the same harmonic r²SCAN+rVV10 modes and Allen–Feldman diffusivities of our DFT code, with the cells pooled. A participation ratio is 1 where all atoms share a mode's energy equally.", "known_error": "They weren't checked against measurements. In four cells of various glasses, VASP's wavenumbers agreed within about 5 cm⁻¹ (root mean square). So small a cell describes the lowest band poorly, and overstates a localised mode's participation ratio.", "columns": ["per cent of the modes", "their mean diffusivity in mm²/s", "per cent of the conductivity at 300 K", "their mean participation ratio at Γ", "per cent of the infrared intensity at Γ, by the Born charges of every cell"], "by_wavenumber_per_cm": {"0 to 100": [6.3, 0.876, 19.2, 0.41, 0.2], "100 to 200": [12.7, 0.666, 28.5, 0.46, 1.0], "200 to 300": [13.1, 0.49, 20.2, 0.46, 2.6], "300 to 400": [13.0, 0.363, 13.4, 0.45, 5.6], "400 to 500": [11.2, 0.291, 8.0, 0.43, 10.5], "500 to 600": [7.4, 0.24, 3.7, 0.33, 4.9], "600 to 700": [5.7, 0.231, 2.2, 0.3, 4.9], "700 to 800": [6.5, 0.227, 1.9, 0.27, 6.6], "800 to 900": [5.3, 0.121, 0.7, 0.16, 10.0], "900 to 1000": [5.0, 0.149, 0.6, 0.13, 17.5], "1000 to 1100": [7.1, 0.207, 0.9, 0.18, 23.0], "1100 to 1200": [5.6, 0.286, 0.7, 0.16, 11.1], "1200 to 1300": [1.2, 0.157, 0.1, 0.05, 1.9]}}, "dielectric_response": {"method": "Perturbation theory in r²SCAN+rVV10 by our DFT code, on a shifted 2×2×2 mesh, with the ions' part from the harmonic modes at Γ. One soft mode can dominate that part in a cell, so these are medians over every cell.", "known_error": "These weren't themselves checked against measurements. In 356 oxide cells both constants were a median 2% above those of a method in VASP, whose static constant erred by about 25% against measured oxides. That one was 1.6 to 1.8 times too high for five of nine films with much La or Zr, and only 0.4 to 0.6 of the four highest measured constants, those of Nb₂O₅, SrTa₂O₆, LaLuO₃ and a bismuth borate.", "electronic_dielectric_constant": 2.45, "static_dielectric_constant": 5.81, "mean_born_charges_e": {"Al": 2.67, "O": -1.73, "Si": 3.28, "Zr": 4.3}}, "run_times": ["r²SCAN+rVV10 relaxation, perturbation theory with a field and Allen–Feldman sums in our DFT code, 6 runs (96 to 102 atoms): 405 to 624 s each on 16 vCPUs (AMD EPYC)."]}